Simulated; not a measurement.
{"formula": "BaBi2F8", "space_group": "C2/m", "property": "electric field gradients and quadrupole couplings", "method": {"name": "r²SCAN", "program": "dft", "known_error": "In our tests on 74 crystals, 83 quadrupole couplings of various elements lay typically 10% from the measured ones, and within 25% four times in five, though small ones can be far off."}, "notes": ["The gradients are for atoms at rest. Vzz is the tensor's principal value of largest size. A coupling is the size of eQVzz/h, for the isotope's tabulated quadrupole moment Q (Stone, IAEA, INDC(NDS)-0833, 2021, and for Bi arXiv:2503.19488). A site's number counts its element's sites in the structure's order. The gradients are calculated with harder PAW data than usual, which can change the gradients at elements other than Bi by about a tenth.", "Spin–orbit coupling is left out, which can move the gradients at and beside Bi. In our tests it moved some heavy elements' by next to nothing, and Bi's in Bi₂Se₃ by over half.", "The remaining notes are on the crystal's structure and ground state.", "Without spin–orbit coupling, the gap in r²SCAN of a compound of Pb, Bi or Po can be far wider than the real one, as it is in PbTe and Bi₂Te₃.", "With spin–orbit coupling a gap in r²SCAN is usually too narrow, so it needn't be nearer the real one than the gap without."], "caution": "Some of these results are doubtful; see the notes after them.", "values": {"sites": {"Ba": {"Vzz_1e21_V_per_m2": 5.58, "asymmetry": 0.08, "isotope": "137Ba", "quadrupole_coupling_size_MHz": 31.8, "highest_NQR_line_MHz": 15.9}, "Bi": {"Vzz_1e21_V_per_m2": 6.76, "asymmetry": 0.15, "Vzz_axis": "at 46° to its shortest bond (to F)", "isotope": "209Bi", "quadrupole_coupling_size_MHz": 69.0, "highest_NQR_line_MHz": 11.5}, "F1": {"Vzz_1e21_V_per_m2": 6.58, "asymmetry": 0.39}, "F2": {"Vzz_1e21_V_per_m2": -6.06, "asymmetry": 0.62}, "F3": {"Vzz_1e21_V_per_m2": -3.32, "asymmetry": 0.99}}}, "structure": {"cell": {"a": 7.189, "b": 10.806, "c": 4.374, "beta": 100.86}, "sites": [["Ba", "2a", 0, 0, 0], ["Bi", "4h", 0, 0.3235, 0.5], ["F", "4g", 0, 0.2511, 0], ["F", "4i", 0.3826, 0, 0.2082], ["F", "8j", 0.1857, 0.1365, 0.5649]], "relaxed_in": "r²SCAN", "starting_structure": "a calculated one, made by putting other elements into a structure from the Materials Project or the Crystallography Open Database and relaxing it with the learned potential PET-OMat"}, "ground_state": {"method": "r²SCAN", "program": "dft", "energy_above_hull_meV_per_atom": 4, "magnetic_order": "none"}, "notes_on_the_results": {"notes": ["By Löwdin's projections, Bi's p orbital along the axis of Vzz holds 0.40 electrons, and the two across it 0.42 each on average. These counts move charge from anions to cations, so they compare only between sites with like neighbours, and to about 0.03 electron. In our tests an imbalance of under 0.2 electron followed the gradient poorly.", "Where the asymmetry is near 1, Vzz's sign and axis say little."]}, "run_times": {"this_property": ["r²SCAN single point with electric field gradients (11 atoms, 288 k-points, 800 eV cutoff): 66 s on 4 vCPUs (AMD EPYC).", "r²SCAN single point (11 atoms, 288 k-points): 27 s on 4 vCPUs (AMD EPYC).", "Together these used 6.2 vCPU-minutes."]}}